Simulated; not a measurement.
{"material": "amorphous SiO₂/largely crystalline HfO₂ with an oxide layer of Al, at 3.6×10¹⁴ cations/cm²", "family": "thinner and thicker dipole layers between amorphous silica and largely crystalline hafnia", "design": {"dopant": "Al", "codopant": null, "share": 50, "cations": 4}, "added_cations_1e14_per_cm2": {"Al": 3.63}, "method": "Learned potentials made this structure. NEP89 quenched the two films, and PET-MAD relaxed them, and then, with every mass set to 25 u, melted the middle of the stack at 5000 K, held it at 3200 K for 4.5 ps, cooled it to 1400 K in 9 ps and then to 100 K, and relaxed it. r²SCAN at 500 eV (PAW, Γ point, dipole correction) then relaxed it for up to 12 steps, towards 0.12 eV/Å. Atoms tagged 0 stayed where the potentials put them, and those tagged 2 moved as one body. The undoped stacks' and crystalline oxides' values were calculated beforehand in the DFT code, with the same PAW files. A threshold shift is the vacuum step of a blank, which is the same stack with a layer of HfO₂, less this stack's. The blank's layer has as many cations as this one. What HSE06 adds to the blank is taken from a blank with eight. No cell was tested for whether bonds still join the silica to the hafnia.", "check_against_measurements": "At this dose the method failed its check. With La, Al and Y, mean shifts from the blank were 0.165 V off, where predicting no shift gives 0.166, though the three came out in the measured order. From the stack with no layer, which wasn't the check's zero, they were 0.05 V off. The measured values were interpolated or scaled from other doses, and the other elements and quantities are unchecked at this one. Measured with Al alone, in other stacks: +40 mV for each 10¹⁴/cm² (Suarez-Segovia et al., IEEE Electron Device Letters), and +0.12 V for 0.56 nm of its oxide (Zheng et al., IEEE Transactions on Electron Devices, 2022).", "limits": "There is no silicon channel, gate metal or fixed charge, and the layer was put at the interface by hand. The potentials have no explicit long-range electrostatics. PET-MAD's energies favour large dipoles more than r²SCAN's do, so it probably exaggerates differences between layers. The slab's free faces can set its gap. The melt's height is fixed by an assumed volume for each oxide, which the added thickness mostly repeats.", "note": "This is one small glass. Its step scatters from glass to glass by 0.6 to 1.2 V, depending on the layer, so only the mean of many is a prediction. A state's shares are as the DFT code divides it among the atoms, and another division would give other shares.", "zero_of_the_shifts": "The blank only adds HfO₂ to HfO₂, which should shift nothing, yet its vacuum step lies 0.21 ± 0.05 V from that of the stack with no layer, for an unknown cause. So the zero of these shifts is unsure by about that much, and those from the blank were mostly more negative than the measured ones.", "threshold_shift_of_all_cells_V": {"mean": 0.254, "standard_error": 0.081, "cells": 128, "mean_from_the_stack_with_no_layer": 0.468}, "r2SCAN": {"vacuum_step_hafnia_less_silica_eV": -1.475, "slab_gap_eV": 4.207, "highest_filled_state_shares": {"Si": 0.0, "O": 0.96, "Hf": 0.04, "Al": 0.0}, "lowest_empty_state_shares": {"Si": 0.0, "O": 0.44, "Hf": 0.56, "Al": 0.0}, "threshold_shift_V": -0.349, "largest_force_left_eV_per_angstrom": 0.07, "dopants": {"Al": {"effective_coordination_number": 4.21, "oxygen_bond_angstrom": 1.8, "share_of_its_oxygens_on_Si": 0.35, "share_of_its_oxygens_on_Hf": 0.82}}, "Si_O_Si_bridges": 42, "oxygens_on_one_Si": 12, "O_O_bonds": 0}, "structure_from_the_learned_potentials": {"cell_angstrom": [10.5, 10.5, 28.0], "elements": "Si O Si O O O O O O Si O O Si O O O Si O O O Si O O O Si O O O O O Si O Si Si Si Si Si Si O O O O O Si Si O O O Si O O Si O Si Si O O Si O Si O O O O Si O O O O O Si O O Hf O O O O O O O O Hf Hf O Hf O O Hf O O O O O O O O O Hf Hf Hf Hf Hf Hf Hf O Hf O O O O O Hf Hf Hf Hf O O O Hf O O O Hf O O O Hf O O O O O Hf Hf O O O O Hf O Hf O O O Al O O O Al O O Al Al", "tags": "0010100110000100011111110000010100001110001101101101011001100100011011102112212211121121212121122212121112211112112122112222112222121221121212211111111111", "positions_angstrom": [[4.132, 8.754, 6.146], [2.688, 8.373, 5.444], [9.447, 0.049, 12.674], [7.721, 10.191, 6.507], [8.856, 9.194, 11.959], [3.812, 10.216, 6.754], [1.936, 1.716, 6.264], [4.052, 2.955, 10.469], [3.093, 8.159, 10.103], [5.612, 3.394, 6.858], [0.353, 2.418, 8.354], [10.269, 0.332, 6.86], [8.254, 7.881, 8.681], [9.362, 2.966, 10.52], [8.756, 3.938, 8.116], [3.432, 5.638, 8.564], [9.342, 2.672, 8.947], [2.851, 0.647, 11.206], [1.519, 7.685, 12.588], [6.813, 2.972, 10.89], [2.721, 7.378, 11.511], [5.259, 5.119, 12.376], [8.355, 3.749, 12.888], [2.009, 6.158, 10.608], [0.407, 1.832, 6.816], [3.043, 1.366, 8.533], [9.001, 9.326, 8.664], [4.945, 4.82, 6.434], [0.233, 7.231, 5.765], [0.475, 0.387, 12.194], [9.237, 6.753, 6.204], [4.104, 7.421, 12.351], [8.638, 3.799, 6.489], [2.546, 6.866, 9.189], [3.883, 5.871, 7.009], [1.753, 7.31, 6.291], [0.254, 6.835, 13.145], [8.77, 3.504, 14.435], [5.283, 1.048, 9.8], [9.83, 2.774, 5.988], [2.514, 5.866, 6.114], [5.71, 3.415, 8.462], [4.089, 0.819, 16.08], [1.979, 0.863, 12.575], [7.04, 8.724, 6.288], [8.74, 4.949, 15.262], [9.485, 10.347, 14.25], [8.46, 1.379, 8.469], [5.584, 2.687, 9.908], [8.43, 1.223, 12.208], [4.424, 7.41, 7.034], [8.287, 7.71, 11.707], [5.634, 8.903, 5.484], [5.478, 6.655, 12.769], [8.213, 2.717, 11.647], [9.16, 6.843, 7.827], [8.917, 5.226, 5.776], [3.668, 1.398, 10.031], [7.997, 7.381, 10.16], [3.354, 1.25, 6.965], [6.888, 8.104, 7.809], [9.488, 6.699, 12.158], [7.098, 3.296, 6.192], [4.581, 2.198, 6.453], [8.854, 0.055, 7.619], [2.556, 0.016, 13.867], [4.564, 9.088, 14.82], [1.863, 7.658, 7.911], [6.845, 7.439, 12.41], [3.3, 4.713, 14.845], [3.402, 10.116, 15.183], [8.114, 7.74, 5.541], [9.165, 1.528, 22.502], [3.663, 0.067, 18.187], [2.386, 1.501, 18.842], [6.356, 1.525, 22.552], [9.166, 5.03, 22.499], [9.562, 3.731, 17.68], [1.426, 3.277, 20.74], [3.922, 8.526, 22.503], [5.379, 9.155, 17.799], [7.082, 0.568, 16.676], [1.549, 7.996, 17.346], [10.46, 10.275, 22.128], [5.518, 6.399, 14.44], [5.544, 3.501, 18.794], [3.916, 1.533, 22.498], [7.18, 4.89, 19.072], [7.794, 1.527, 21.029], [5.279, 1.248, 18.551], [3.958, 6.776, 20.543], [3.602, 6.97, 17.011], [9.172, 8.528, 22.502], [10.183, 7.532, 14.53], [2.0, 4.667, 18.736], [3.914, 5.03, 22.503], [6.355, 5.026, 22.553], [3.951, 3.284, 20.543], [8.571, 1.999, 17.16], [5.21, 6.777, 22.129], [5.918, 7.97, 15.761], [2.545, 5.028, 21.027], [9.716, 9.772, 18.54], [0.91, 3.01, 18.293], [4.764, 7.231, 18.592], [6.676, 3.277, 20.739], [10.463, 6.777, 22.124], [10.3, 1.171, 17.87], [7.872, 2.408, 15.204], [7.836, 1.311, 18.935], [7.857, 9.064, 18.766], [9.202, 3.276, 20.545], [3.096, 4.924, 17.013], [1.568, 3.669, 14.423], [7.793, 5.027, 21.028], [5.735, 2.098, 15.965], [9.205, 10.275, 20.545], [1.107, 5.028, 22.55], [3.069, 8.592, 18.861], [7.97, 5.316, 17.327], [1.106, 1.526, 22.556], [6.363, 8.528, 22.554], [6.68, 10.276, 20.737], [5.206, 3.277, 22.126], [6.343, 6.642, 17.241], [7.66, 8.464, 15.288], [6.681, 6.778, 20.742], [5.213, 10.275, 22.127], [1.43, 10.277, 20.74], [3.956, 10.274, 20.546], [1.315, 6.172, 16.411], [9.206, 6.778, 20.542], [6.891, 3.331, 17.229], [2.549, 8.528, 21.029], [2.542, 1.528, 21.029], [5.446, 3.038, 14.33], [4.535, 5.207, 18.625], [1.432, 6.779, 20.735], [0.619, 5.402, 13.85], [10.456, 3.276, 22.129], [0.562, 8.476, 18.986], [7.798, 8.527, 21.03], [1.113, 8.526, 22.552], [10.311, 9.102, 16.672], [9.353, 6.604, 17.111], [6.674, 10.444, 18.342], [4.428, 3.328, 17.037], [2.506, 9.592, 16.485], [1.697, 3.346, 16.48], [10.196, 6.074, 15.654], [2.087, 2.411, 13.042], [10.25, 2.913, 14.616], [9.318, 8.957, 15.234], [4.844, 4.596, 13.997]]}, "structure_after_r2SCAN": {"cell_angstrom": [10.5, 10.5, 28.0], "elements": "Si O Si O O O O O O Si O O Si O O O Si O O O Si O O O Si O O O O O Si O Si Si Si Si Si Si O O O O O Si Si O O O Si O O Si O Si Si O O Si O Si O O O O Si O O O O O Si O O Hf O O O O O O O O Hf Hf O Hf O O Hf O O O O O O O O O Hf Hf Hf Hf Hf Hf Hf O Hf O O O O O Hf Hf Hf Hf O O O Hf O O O Hf O O O Hf O O O O O Hf Hf O O O O Hf O Hf O O O Al O O O Al O O Al Al", "tags": "0010100110000100011111110000010100001110001101101101011001100100011011102112212211121121212121122212121112211112112122112222112222121221121212211111111111", "positions_angstrom": [[4.132, 8.754, 6.146], [2.688, 8.373, 5.444], [9.377, 0.055, 12.633], [7.721, 10.191, 6.507], [8.779, 9.198, 11.933], [3.812, 10.216, 6.754], [1.936, 1.716, 6.264], [4.022, 2.956, 10.459], [3.07, 8.16, 10.106], [5.612, 3.394, 6.858], [0.353, 2.418, 8.354], [10.269, 0.332, 6.86], [8.254, 7.881, 8.681], [9.356, 2.959, 10.52], [8.756, 3.938, 8.116], [3.432, 5.638, 8.564], [9.342, 2.672, 8.947], [2.805, 0.634, 11.177], [1.381, 7.71, 12.52], [6.786, 2.997, 10.861], [2.626, 7.393, 11.501], [5.156, 5.163, 12.316], [8.29, 3.773, 12.837], [1.965, 6.158, 10.584], [0.407, 1.832, 6.816], [3.043, 1.366, 8.533], [9.001, 9.326, 8.664], [4.945, 4.82, 6.434], [0.233, 7.231, 5.765], [0.398, 0.392, 12.13], [9.237, 6.753, 6.204], [3.969, 7.435, 12.394], [8.638, 3.799, 6.489], [2.546, 6.866, 9.189], [3.883, 5.871, 7.009], [1.753, 7.31, 6.291], [0.149, 6.827, 13.105], [8.693, 3.506, 14.379], [5.262, 1.047, 9.815], [9.83, 2.774, 5.988], [2.514, 5.866, 6.114], [5.71, 3.415, 8.462], [3.976, 0.817, 16.006], [1.905, 0.847, 12.526], [7.04, 8.724, 6.288], [8.653, 4.951, 15.199], [9.427, 10.346, 14.208], [8.46, 1.379, 8.469], [5.553, 2.687, 9.9], [8.354, 1.228, 12.182], [4.424, 7.41, 7.034], [8.185, 7.722, 11.692], [5.634, 8.903, 5.484], [5.374, 6.69, 12.745], [8.175, 2.723, 11.614], [9.16, 6.843, 7.827], [8.917, 5.226, 5.776], [3.649, 1.396, 10.032], [7.946, 7.377, 10.144], [3.354, 1.25, 6.965], [6.888, 8.104, 7.809], [9.355, 6.688, 12.16], [7.098, 3.296, 6.192], [4.581, 2.198, 6.453], [8.854, 0.055, 7.619], [2.458, -0.026, 13.804], [4.491, 9.088, 14.768], [1.863, 7.658, 7.911], [6.721, 7.498, 12.367], [3.205, 4.727, 14.784], [3.309, 10.097, 15.124], [8.114, 7.74, 5.541], [9.027, 1.496, 22.425], [3.55, 0.041, 18.116], [2.261, 1.464, 18.763], [6.218, 1.494, 22.476], [9.028, 4.998, 22.423], [9.453, 3.705, 17.599], [1.288, 3.245, 20.664], [3.783, 8.495, 22.426], [5.264, 9.134, 17.719], [6.958, 0.556, 16.59], [1.447, 7.967, 17.299], [10.322, 10.243, 22.052], [5.442, 6.402, 14.406], [5.439, 3.47, 18.719], [3.778, 1.501, 22.421], [7.076, 4.855, 18.994], [7.655, 1.496, 20.952], [5.162, 1.22, 18.489], [3.819, 6.744, 20.467], [3.491, 6.94, 16.961], [9.034, 8.497, 22.426], [10.098, 7.518, 14.496], [1.892, 4.634, 18.669], [3.775, 4.999, 22.427], [6.217, 4.994, 22.477], [3.813, 3.252, 20.466], [8.455, 1.984, 17.088], [5.072, 6.745, 22.052], [5.846, 7.992, 15.732], [2.406, 4.996, 20.95], [9.597, 9.74, 18.469], [0.802, 2.979, 18.211], [4.655, 7.194, 18.533], [6.538, 3.246, 20.663], [10.325, 6.745, 22.048], [10.174, 1.148, 17.811], [7.779, 2.412, 15.13], [7.709, 1.289, 18.857], [7.73, 9.047, 18.684], [9.064, 3.244, 20.469], [2.996, 4.9, 16.953], [1.487, 3.658, 14.359], [7.655, 4.996, 20.952], [5.63, 2.098, 15.863], [9.067, 10.244, 20.468], [0.968, 4.996, 22.474], [2.955, 8.565, 18.792], [7.863, 5.304, 17.256], [0.968, 1.494, 22.48], [6.224, 8.497, 22.478], [6.541, 10.244, 20.66], [5.067, 3.246, 22.05], [6.236, 6.633, 17.188], [7.585, 8.455, 15.229], [6.543, 6.747, 20.666], [5.075, 10.244, 22.05], [1.291, 10.246, 20.664], [3.818, 10.242, 20.469], [1.207, 6.146, 16.362], [9.068, 6.747, 20.466], [6.775, 3.311, 17.148], [2.41, 8.497, 20.952], [2.404, 1.496, 20.953], [5.336, 3.053, 14.241], [4.435, 5.175, 18.562], [1.294, 6.747, 20.658], [0.546, 5.398, 13.784], [10.318, 3.244, 22.052], [0.45, 8.462, 18.93], [7.659, 8.496, 20.953], [0.974, 8.494, 22.475], [10.22, 9.086, 16.615], [9.248, 6.586, 17.065], [6.556, 10.432, 18.254], [4.328, 3.306, 16.958], [2.412, 9.552, 16.41], [1.596, 3.326, 16.408], [10.099, 6.056, 15.613], [2.027, 2.388, 13.002], [10.172, 2.914, 14.546], [9.237, 8.951, 15.175], [4.744, 4.616, 13.929]]}, "run_times": ["melt and quench of 2 cells with the learned potential PET-MAD, 64 runs (154 atoms): 1,910 to 7,190 s each on 4 vCPUs (AMD EPYC, Intel Xeon).", "r²SCAN relaxation, 128 runs (154 atoms): 103 to 840 s each on 16 vCPUs (AMD EPYC, Intel Xeon).", "HSE06 single point, 4 runs (154 atoms): 361 to 595 s each on 16 vCPUs (AMD EPYC)."]}